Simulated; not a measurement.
{"formula": "SrEuAuSb", "space_group": "F-43m", "property": "refractive index and optical absorption", "method": {"name": "r²SCAN+rVV10 by independent particles, moved to HSE06's gap, without excitons, local fields, phonons or spin–orbit coupling", "program": "dft", "known_error": "We have no test on magnets, and in our tests on 54 other crystals with direct gaps over 1.2 eV, it missed the refractive index measured below the gap by 3% on average."}, "notes": ["Spin–orbit coupling, which is left out, may change the gap and this spectrum.", "The onsets share the error of HSE06's gap. In our tests on three rock-salt chalcogenides of divalent europium, HSE06's gap was 1 to 1.5 eV narrower than the measured one, and we have no test on its other compounds.", "Coordinates of k are in the reciprocal axes of the conventional cell.", "The remaining notes are on the crystal's structure and ground state.", "r²SCAN can make the volume of a compound of divalent Eu 5% too small.", "r²SCAN puts europium's filled 4f states too high, so the real gap may be much wider than r²SCAN's.", "The ground state's two gaps alone don't show whether spin–orbit coupling has inverted the bands.", "r²SCAN+rVV10 can choose the wrong magnetic order, or give one to a crystal that really has none."], "caution": "Some of these results are doubtful; see the notes after them.", "structure": {"cell": {"a": 7.739}, "sites": [["Sr", "4a", 0, 0, 0], ["Eu", "4b", 0.5, 0.5, 0.5], ["Au", "4c", 0.25, 0.25, 0.25], ["Sb", "4d", 0.75, 0.75, 0.75]], "relaxed_in": "r²SCAN+rVV10", "starting_structure": "a calculated one from the Alexandria database"}, "values": {"refractive_index_at_long_wavelengths": 4.88, "electronic_permittivity": 23.8, "refractive_index_at_589_nm": 3.63, "abbe_number": null, "onset_of_direct_absorption_at_1_per_μm_eV": 0.83, "onset_above_band_gap_eV": 0.31, "onset_of_direct_absorption_at_10_per_μm_eV": 0.85, "direct_absorption_at_589_nm_per_μm": 80, "efficiency_of_an_ideal_solar_cell_0.5_μm_thick_by_direct_absorption_percent": 12.3}, "ground_state": {"method": "r²SCAN+rVV10", "program": "dft", "energy_above_hull_meV_per_atom": 41, "magnetic_order": "ferromagnetic"}, "notes_on_the_results": {"notes": ["Every transition is moved up by 0.56 eV, which makes the least direct gap 0.83 eV, as in HSE06. The band gap in HSE06 is 0.52 eV, and without phonons nothing is absorbed between the two.", "The transition across r²SCAN+rVV10's least direct gap, at a point near k = (0.37, 0.01, 0), is allowed: its Kane energy 2|p|²/m is 1.20 eV, as a mean over polarisations.", "Up to 8 eV, the mean ε₂, smoothed by 0.1 eV, has peaks of 35 at 1.0 eV, 36 at 2.0 eV, 17 at 3.3 eV and 7.6 at 6.6 eV.", "Light of 589 nm lies above the direct gap, so the index there is the real part of a complex one, which we haven't tested and which can change fast with the wavelength. The index doesn't rise from 656 nm to 486, where it is 7.11 and 2.83, so it has no Abbe number.", "Sunlight (AM1.5G) offers 66.2 mA/cm² above the band gap of 0.52 eV, of which a film 500 nm thick on a mirror, with no reflection at its front, absorbs 52.8 by direct transitions. With only the radiative loss of a perfect absorber with that gap, a film's efficiency would be 12.3%. That is as uncertain as the absorption near the edge.", "The shift exceeds the gap that it corrects, so the strength of the absorption near the edge is uncertain. Where that absorption is strong, the index is uncertain too, even at long wavelengths. In a magnet one shift for all transitions is crude, and those within an ion's own shell, which colour many such crystals, are missing. r²SCAN+rVV10 misplaces the f levels of Eu, so the transitions from or to them are unreliable."]}, "run_times": {"this_property": ["HSE06 single point with band energies, 6 runs (4 atoms, 4×4×4 k-mesh, spin-polarised): from 23 s (bands at 3 k-points) to 35 s (bands at 4 k-points) on 16 vCPUs (Intel Xeon), summing to 2.6 min.", "PBEsol+U single point (4 atoms, 3×3×3 k-mesh, spin-polarised): 6 s on 4 vCPUs (Intel Xeon).", "HSE06 single point (4 atoms, 4×4×4 k-mesh, spin-polarised): 21 s on 16 vCPUs (Intel Xeon).", "r²SCAN+rVV10 single point with independent-particle optics (4 atoms, 432 k-points, 73 bands, k·p interpolation between the k-points, spin-polarised): 51 s on 4 vCPUs (Intel Xeon).", "r²SCAN+rVV10 single point with independent-particle optics (4 atoms, 432 k-points, 1 k-point for the optics, 23 empty bands, spin-polarised): 49 s on 4 vCPUs (Intel Xeon).", "Together these used 55 vCPU-minutes."]}}